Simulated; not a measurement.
{"formula": "Cs3Rh2Br9", "space_group": "P6_3/mmc", "property": "electric field gradients and quadrupole couplings", "method": {"name": "r²SCAN+rVV10", "program": "dft", "known_error": "In our tests on 74 crystals, 83 quadrupole couplings of various elements lay typically 10% from the measured ones, and within 25% four times in five, though small ones can be far off."}, "notes": ["The gradients are for atoms at rest. Vzz is the tensor's principal value of largest size. A coupling is the size of eQVzz/h, for the isotope's tabulated quadrupole moment Q (Stone, IAEA, INDC(NDS)-0833, 2021). A site's number counts its element's sites in the structure's order.", "The remaining notes are on the crystal's structure and ground state.", "In our tests on compounds of Rh, Ir, Pd, Pt or Au with oxygen or a halogen, the gap in r²SCAN+rVV10 was typically 30 to 50% narrower than HSE06's, which may itself be too wide."], "values": {"sites": {"Cs1": {"Vzz_1e21_V_per_m2": -2.25, "asymmetry": 0.0, "isotope": "133Cs", "quadrupole_coupling_size_MHz": 0.186, "highest_NQR_line_MHz": 0.04}, "Cs2": {"Vzz_1e21_V_per_m2": 4.6, "asymmetry": 0.0, "isotope": "133Cs", "quadrupole_coupling_size_MHz": 0.381, "highest_NQR_line_MHz": 0.082}, "Rh": {"Vzz_1e21_V_per_m2": -0.81, "asymmetry": 0.0}, "Br1": {"Vzz_1e21_V_per_m2": -33.0, "asymmetry": 0.16, "Vzz_axis": "at right angles to c", "isotope": "79Br", "quadrupole_coupling_size_MHz": 246, "highest_NQR_line_MHz": 124}, "Br2": {"Vzz_1e21_V_per_m2": 46.9, "asymmetry": 0.0, "Vzz_axis": "towards a neighbouring Rh", "isotope": "79Br", "quadrupole_coupling_size_MHz": 350, "highest_NQR_line_MHz": 175}}}, "structure": {"cell": {"a": 7.434, "c": 18.619}, "sites": [["Cs", "2b", 0, 0, 0.25], ["Cs", "4f", "1/3", "2/3", 0.0756], ["Rh", "4f", "1/3", "2/3", 0.6638], ["Br", "6h", 0.5129, 0.0258, 0.25], ["Br", "12k", 0.1755, 0.351, 0.5895]], "relaxed_in": "r²SCAN+rVV10", "starting_structure": "a calculated one from the Alexandria database"}, "ground_state": {"method": "r²SCAN+rVV10", "program": "dft", "energy_above_hull_meV_per_atom": 0, "magnetic_order": "none"}, "notes_on_the_results": {"notes": ["By Löwdin's projections, Br1's p orbital along the axis of Vzz holds 1.90 electrons, and the two across it 1.67 each on average; Br2's p orbital along the axis of Vzz holds 1.51 electrons, and the two across it 1.88 each on average. These counts move charge from anions to cations, so they compare only between sites with like neighbours, and to about 0.03 electron. In our tests such counts followed large changes of a gradient, but not always those of about 10%."]}, "run_times": {"this_property": ["r²SCAN+rVV10 single point with electric field gradients (28 atoms, 50 k-points): 16 s on 16 vCPUs (Intel Xeon).", "r²SCAN+rVV10 single point (28 atoms, 50 k-points): 57 s on 16 vCPUs (Intel Xeon).", "Together these used 19 vCPU-minutes."]}}